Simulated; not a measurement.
{"material": "amorphous Ge₃₉Sb₂₃Te₂₈Se₁₀", "family": "selector and phase-change alloys", "design": {"base": "Ge", "second": "Sb", "second_percent": 23, "third": "Se", "third_percent": 10, "fourth": "Te", "fourth_percent": 28}, "nominal_atomic_percent": {"Ge": 39.0, "Sb": 23.0, "Se": 10.0, "Te": 28.0}, "method": "One cell of this glass, which learned potentials quenched from the melt and DFT then relaxed. One cell's values scatter about the glass's. The melts were cooled under a load, which was chosen to bring six trial glasses near their measured densities. So fast a quench leaves more disorder than a real glass has, and the composition may really crystallise or unmix. VASP then calculated the cells in r²SCAN+rVV10 at one k-point, without spin. A cell counts as relaxed if no force is over 0.15 eV/Å. A learned potential proposes how the ions follow a strain or a field, and directions in which it slides are pinned. That can leave one cell's modulus a fifth too high. The moduli are Voigt's averages, an upper bound. Neighbours are counted within 0.4 Å of the sum of their covalent radii but not across four-membered rings, and their means are over the atoms. The mean bond length averages each kind of bond's median. The formation energy is from the elements' crystals and molecules, whose runs had their own cutoff and k-meshes, with no correction. The electrons' responses are plain r²SCAN's. The spectrum is of independent electrons on a finer mesh, with the empty bands raised by HSE06's shift. Tauc's line is fitted where α is 100,000 to 400,000 per cm. The index is at 1550 nm, from that spectrum alone. The index leaves out the defects' absorption, below the Tauc gap or under 0.25 eV in r²SCAN. A nearly gapless cell's index can be a fifth from the others'.", "check_against_measurements": {"summary": "Against measurements on chalcogenide films and glasses, this method's mean error, and its root-mean-square error in a change, were: density 3% low and 4% (32 cases, and 1 with no value); Young's modulus 14% low and 20% (32 cases); index 7% high and 11% (18 cases); dielectric constant κ 4% high and 24% (8 cases, and 2 with no value); Tauc gap 22% low and 29% (27 cases). Over amorphous materials of all sorts, they were 1% high and 2% for 50 bond lengths, and 1% high and 13% for 53 coordination numbers. Between like materials the Tauc gap did no better than predicting no change. There were too few cases to judge dielectric constant κ. No formation energy or thermal conductivity was compared.", "properties": {"density": {"bar": "met", "least_change_taken_as_resolved": "10%"}, "Young's modulus": {"bar": "missed, with an error in a change of 20%, against a bar of 13% and 44% for predicting no change", "least_change_taken_as_resolved": "22%"}, "refractive index": {"bar": "missed, with an error in a change of 11%, against a bar of 3.5% and 22% for predicting no change", "least_change_taken_as_resolved": "13%"}, "mean bond length": {"bar": "missed, with an error in a change of 2.7% among films, against a bar of 2% and 22% for predicting no change", "least_change_taken_as_resolved": "4%"}, "mean coordination number": {"bar": "missed, with an error in a change of 13% (15% among films), against a bar of 10% and 69% for predicting no change", "least_change_taken_as_resolved": "17%"}}, "failed": {"Tauc gap, between like materials": "an error in a change of 29%, against a bar of 9% and 24% for predicting no change"}}, "doubts": ["Its gap in r²SCAN is under 0.25 eV on the spectrum's finer mesh, and defect levels often inflate such a cell's ε∞, which here is 20.5."], "atoms_in_the_cell": {"Ge": 38, "Sb": 22, "Se": 10, "Te": 27}, "density_g_per_cm3": 5.508, "youngs_modulus_gpa": 30.34, "mean_coordination": 3.072, "mean_bond_length_angstrom": 2.682, "formation_energy_ev_per_atom": 0.053, "static_dielectric_constant": 34.282, "refractive_index": 5.092, "tauc_gap_ev": 0.406, "bulk_modulus_gpa": 22.444, "shear_modulus_gpa": 11.901, "electronic_dielectric_constant": 20.55, "hse06_gap_between_levels_at_gamma_ev": 0.681, "failures": [], "structure_from_the_learned_potential": {"cubic_cell_side_angstrom": 14.194, "positions_angstrom": {"Ge": [[7.902, 4.481, 4.648], [8.038, 10.31, 1.634], [3.245, 13.204, 1.062], [6.032, 5.036, 6.181], [5.594, 8.359, 12.586], [8.774, 11.764, 9.091], [12.035, 3.575, 12.336], [6.251, 6.993, 7.69], [12.878, 10.719, 9.874], [11.596, 12.218, 14.077], [0.974, 11.945, 6.628], [3.987, 7.658, 8.338], [0.827, 14.085, 1.075], [3.792, 11.968, 13.221], [13.896, 2.621, 3.652], [11.809, 12.862, 6.935], [4.681, 1.087, 6.22], [11.302, 0.164, 10.548], [6.367, 3.843, 10.11], [4.232, 3.456, 6.745], [3.897, 0.582, 3.956], [13.022, 7.408, 8.222], [11.42, 0.693, 5.253], [10.088, 8.41, 9.975], [4.074, 3.814, 9.133], [0.95, 6.076, 6.2], [9.904, 4.922, 12.273], [0.62, 10.813, 11.514], [8.38, 4.052, 14.003], [3.626, 9.537, 13.429], [9.818, 4.35, 9.793], [2.325, 12.683, 11.384], [3.738, 14.063, 9.793], [12.141, 4.362, 4.22], [0.728, 7.054, 13.878], [6.016, 12.004, 12.142], [4.79, 6.071, 12.159], [7.201, 13.017, 5.115]], "Sb": [[4.02, 2.798, 2.374], [14.103, 9.983, 2.838], [11.562, 1.291, 13.745], [7.231, 0.303, 1.402], [1.433, 13.835, 4.229], [13.155, 10.326, 5.487], [6.948, 5.646, 1.429], [8.777, 6.694, 3.359], [2.87, 5.99, 10.162], [2.217, 2.845, 13.016], [2.217, 4.011, 5.044], [5.448, 12.842, 2.985], [6.021, 3.604, 12.748], [7.927, 8.716, 6.466], [12.855, 6.886, 5.028], [2.57, 8.224, 6.155], [4.784, 1.132, 0.105], [7.578, 8.102, 0.075], [9.888, 2.55, 1.544], [6.529, 8.461, 3.962], [10.476, 10.494, 4.357], [6.697, 9.834, 10.684]], "Se": [[1.407, 2.446, 1.329], [6.846, 3.015, 3.053], [1.846, 8.631, 12.014], [8.116, 2.916, 8.828], [0.295, 5.419, 8.372], [12.398, 0.785, 3.037], [2.699, 2.061, 9.988], [7.038, 0.857, 6.387], [0.203, 7.377, 2.956], [3.621, 13.479, 7.482]], "Te": [[13.84, 13.33, 8.576], [10.739, 10.346, 7.777], [0.749, 0.386, 12.441], [10.312, 6.32, 8.108], [3.152, 5.873, 0.194], [11.491, 4.872, 1.73], [12.038, 2.91, 9.76], [6.815, 11.288, 7.095], [7.115, 6.379, 10.074], [3.309, 8.536, 1.596], [6.251, 14.11, 10.581], [0.188, 4.822, 12.198], [9.971, 7.536, 12.781], [8.025, 12.276, 13.878], [1.008, 9.583, 8.212], [9.608, 13.221, 3.97], [14.127, 11.257, 14.019], [10.835, 11.484, 11.576], [2.563, 11.067, 3.119], [10.085, 3.289, 5.59], [10.735, 9.961, 1.506], [4.609, 6.344, 4.405], [9.812, 14.149, 8.3], [12.661, 7.992, 10.816], [9.299, 1.176, 12.092], [4.142, 10.037, 9.423], [0.64, 1.832, 6.13]]}}, "structure_relaxed_by_dft": {"cubic_cell_side_angstrom": 14.287, "positions_angstrom": {"Ge": [[8.017, 4.469, 4.729], [8.05, 10.365, 1.7], [3.342, 13.311, 1.006], [6.166, 5.095, 6.253], [5.661, 8.454, 12.681], [8.654, 12.01, 9.245], [12.115, 3.641, 12.412], [6.326, 7.087, 7.732], [12.889, 10.66, 10.007], [11.744, 12.307, 0.024], [1.094, 12.162, 6.49], [4.023, 7.623, 8.417], [0.891, 14.138, 1.136], [3.817, 12.05, 13.261], [13.949, 2.736, 3.538], [11.905, 12.969, 7.003], [4.77, 1.124, 6.257], [11.395, 0.193, 10.573], [6.409, 4.014, 10.208], [4.32, 3.511, 6.802], [3.94, 0.516, 4.015], [13.302, 7.338, 8.18], [11.536, 0.662, 5.261], [10.081, 8.26, 9.665], [4.131, 3.835, 9.213], [1.081, 6.056, 6.158], [10.007, 5.077, 12.323], [0.573, 10.837, 11.671], [8.414, 4.205, 14.012], [3.687, 9.627, 13.569], [9.846, 4.447, 9.808], [2.3, 12.722, 11.444], [3.741, 14.121, 9.828], [12.206, 4.351, 4.3], [0.696, 7.102, 13.95], [6.035, 12.071, 12.173], [4.777, 6.177, 12.281], [7.164, 13.109, 5.104]], "Sb": [[4.146, 2.726, 2.412], [14.103, 10.111, 3.025], [11.603, 1.382, 13.848], [7.135, 0.177, 1.339], [1.436, 13.907, 4.194], [13.19, 10.446, 5.712], [7.049, 5.747, 1.441], [8.861, 6.72, 3.425], [2.887, 5.982, 10.257], [2.255, 2.702, 13.058], [2.359, 3.992, 5.022], [5.261, 12.743, 2.898], [5.994, 3.754, 12.813], [7.993, 8.863, 6.528], [12.978, 6.864, 5.125], [2.684, 8.23, 6.2], [4.725, 1.094, 0.076], [7.708, 8.174, 0.057], [9.831, 2.613, 1.485], [6.623, 8.567, 3.995], [10.481, 10.678, 4.43], [6.673, 9.889, 10.684]], "Se": [[1.553, 2.437, 1.324], [6.987, 2.966, 3.196], [1.891, 8.712, 12.166], [8.104, 2.954, 8.963], [0.491, 5.36, 8.358], [12.459, 0.86, 3.032], [2.735, 2.037, 10.021], [7.114, 0.848, 6.467], [0.083, 7.486, 2.95], [3.689, 13.593, 7.494]], "Te": [[14.003, 13.431, 8.518], [10.627, 10.538, 8.051], [0.698, 0.308, 12.53], [10.324, 6.184, 7.866], [3.15, 6.007, 0.219], [11.434, 4.922, 1.817], [12.083, 2.987, 9.824], [6.824, 11.394, 7.181], [7.238, 6.531, 10.111], [3.318, 8.686, 1.692], [6.245, 14.243, 10.688], [0.218, 4.806, 12.294], [10.101, 7.698, 12.822], [8.052, 12.335, 13.921], [0.905, 9.475, 8.094], [9.624, 13.375, 4.033], [14.277, 11.312, 14.218], [11.0, 11.583, 11.792], [2.504, 10.919, 3.526], [10.196, 3.216, 5.733], [10.784, 9.99, 1.663], [4.787, 6.407, 4.417], [9.877, 0.0, 8.329], [12.643, 7.924, 10.728], [9.396, 1.206, 12.14], [4.078, 10.05, 9.495], [0.643, 1.91, 5.994]]}}, "run_times": ["melt and quench on a learned NEP in LAMMPS, and an anneal on PET-MAD-S 1.6, 6 runs (97 to 103 atoms): 966 to 1,457 s each on 4 vCPUs (AMD EPYC).", "r²SCAN+rVV10 relaxation in VASP, 6 runs (97 to 103 atoms): 624 to 1,998 s each on 16 vCPUs (AMD EPYC).", "r²SCAN response to a field in VASP, 3 runs (97 to 103 atoms): 1,772 to 3,553 s each on 16 vCPUs (AMD EPYC, Intel Xeon).", "r²SCAN+rVV10 force constants in VASP, 3 runs (97 to 103 atoms): 546 to 667 s each on 16 vCPUs (AMD EPYC).", "r²SCAN+rVV10 elastic constants in VASP, 6 runs (97 to 103 atoms): 851 to 1,998 s each on 16 vCPUs (AMD EPYC, Intel Xeon).", "HSE06 levels in VASP, 4 runs (97 to 103 atoms): 135 to 308 s each on 16 vCPUs (AMD EPYC, Intel Xeon).", "r²SCAN optical spectrum in VASP, 4 runs (97 to 103 atoms): 403 to 2,304 s each on 16 vCPUs (AMD EPYC).", "r²SCAN response to a field in VASP, with no result: 71 s on 16 vCPUs (Intel Xeon)."]}